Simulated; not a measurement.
{"formula": "Ba5Rh2Zn5", "space_group": "C2/m", "property": "orbital make-up of the electronic states", "method": {"name": "r²SCAN, with Löwdin's projections of the states", "program": "our DFT code", "known_error": "In our tests on 61 crystals, our DFT code and VASP agreed within 0.05 eV on a centre and 1 point on a share nine times in ten, but another choice of orbitals often changes a share by 10 to 60% of itself, and typically moves a centre by 0.1 eV, or by 0.3 for an early metal's d and 0.7 for a metal's p."}, "notes": ["Our DFT code projects the states on free atoms' orbitals, made orthogonal by Löwdin's method, and our own script averages over energy, so counts and shares are approximate.", "A shell's centre is the mean energy of the middle 80% of its filled states, over all its element's atoms, and its marks are the means around their 10% and 90% points. Its count includes its share of the bonds, so a formally empty shell has one too.", "In our tests against measurement (in arXiv:1505.05245 and arXiv:2007.11150), r²SCAN put the d states of Zn and Cd 1.6 to 3.2 eV too high.", "Energies are from the Fermi level, and states are counted down to −12 eV, or −17 for Ba 5p and Zn 3d. A shell may have gaps between its marks, so its centre is a mean and needn't be a level. Weight in a distant band can pull a mark far out, and the centre too.", "Densities of states are of both spins, and are converged to about 5%, except beside narrow peaks and in dips. Those at the Fermi level are averaged over about 0.1 eV, so beside a steep edge they take in its tail.", "The rest of the states lies in shells that aren't named, such as most elements' outer s, or in no orbital, as between the atoms. Most metals' empty p shells aren't projected on, so their neighbours' counts and shares take in part of that weight.", "The empty d shell of Ba is projected on for the shares, and not for the counts.", "The d shell of Ba is wide enough to take in part of the neighbours' states, so its weight at the Fermi level can be too high.", "These states are calculated without spin–orbit coupling, which would split Ba 5p."], "values": {"filled_shells": {"Ba 5p": {"electrons_per_atom": 6.0, "centre_eV": -14.02, "lower_mark_eV": -14.5, "upper_mark_eV": -13.7}, "Rh 4d": {"electrons_per_atom": 9.0, "centre_eV": -1.84, "lower_mark_eV": -2.9, "upper_mark_eV": -1.3}, "Zn 3d": {"electrons_per_atom": 10.0, "centre_eV": -7.31, "lower_mark_eV": -7.4, "upper_mark_eV": -7.2}}, "states_at_the_fermi_level_per_eV_per_atom": 0.58, "mean_states_per_eV_per_atom_in_ranges_from_the_fermi_level": {"−1.5 to 0 eV": 0.52, "−0.3 to 0 eV": 0.53, "0 to 0.3 eV": 0.61, "0 to 1.5 eV": 0.87}, "shares_at_the_fermi_level_percent": {"Ba 5d": 54, "Rh 4d": 9, "the rest": 36}, "states_at_the_fermi_level_per_eV_per_atom_of_its_element": {"Ba 5d": 0.75, "Rh 4d": 0.32, "Zn 3d": 0.006}}, "structure": {"cell": {"a": 17.237, "b": 4.388, "c": 12.61, "beta": 128.92}, "sites": [["Ba", "2a", 0, 0, 0], ["Ba", "4i", 0.308, 0, 0.4235], ["Ba", "4i", 0.3886, 0, 0.1924], ["Rh", "4i", 0.3873, 0, 0.7412], ["Zn", "2c", 0, 0, 0.5], ["Zn", "4i", 0.0751, 0, 0.3134], ["Zn", "4i", 0.2983, 0, 0.8386]], "relaxed_in": "r²SCAN", "starting_structure": "a calculated one from the Alexandria database"}, "ground_state": {"method": "r²SCAN", "program": "our DFT code", "energy_above_hull_meV_per_atom": 60, "magnetic_order": "none"}, "notes_on_the_results": {"notes": ["Within 1.5 eV of the Fermi level the density of states, per eV and atom and averaged over about 0.1 eV, is highest (1.52) at the lower end of that range. Within 1.5 eV of the Fermi level it is lowest (0.31) at −1.25 eV."]}, "run_times": {"this_property": ["Our DFT code, r²SCAN single point with density of states, 2 runs (12 atoms, 9×9×9 k-mesh, 16×16×16 k-mesh for the density of states): 5.3 to 17 min each on 16 vCPUs (Intel Xeon).", "Of these, the runs added for the analysis of the shells (methods run: r²SCAN) used 4.5 vCPU-hours.", "Of these, the runs added for the analysis of the Fermi level (methods run: r²SCAN) used 85 vCPU-minutes.", "A calculation may also rest on runs that weren't added for it."]}}